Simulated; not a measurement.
{"reaction": "ZnBr → Zn + Br", "what": "Loss of Br from zinc monobromide as a radical, in the gas", "about": "Each species is calculated as one uncharged molecule in vacuum, in its lowest form found, whatever its form in a real solid, liquid or vapour. Molecules are chosen to fill series, and some have never been made.", "series": ["Loss of Br from MBr as a radical, in the gas", "Loss of X from ZnX as a radical, in the gas"], "method": {"program": "The DFT code, in Gaussian basis sets, with all electrons and scalar relativity (X2C).", "structures": "Shapes, conformers and spins were searched with the learned potential OrbMol-v2. The lowest few of each spin were then relaxed in PBE0-D3(BJ), which also gave the harmonic vibrations. That used x2c-TZVPPall on C and H, and the energies' basis on other atoms.", "energies": "Single points on those structures, each with a search for lower electronic states, in x2c-TZVPPall (quadruple zeta from K on) with added diffuse functions, and with no counterpoise correction. Open shells are unrestricted, and so is a singlet where that lowers it. Each species has the spin that is lowest in ωB97M-V, which is the main method. ωB97M(2) is a double hybrid.", "CCSD(T)": "On restricted Hartree–Fock orbitals, in x2c-TZVPPall, plus MP2's change on going to x2c-QZVPPall with added diffuse functions. Hf to Hg instead have cc-pwCVTZ-PP and cc-pwCVQZ-PP, with core potentials. The valence is correlated, with any shells just under it, and the rest is frozen. It isn't extrapolated to a complete basis.", "thermal_terms": "An ideal gas at 1 bar, of rigid rotors with PBE0-D3(BJ)'s unscaled harmonic vibrations. The entropy of modes under about 100 cm⁻¹ is damped by Grimme's formula. Only one conformer counts, so entropies and free energies of floppy molecules are rough. All the methods share these terms, and the spin–orbit shift.", "charges_and_bond_orders": "Intrinsic charges and spin populations come from the DFT code's own form of intrinsic atomic orbitals, and bond orders are Wiberg–Mayer indices in similar orbitals.", "spin_orbit_coupling": "Only degenerate radicals' first-order lowering is counted, from their PBE0 orbitals, or for a free atom from the DFT code's built-in PBE atom."}, "check_against_measurements": "On 36 measured main-group bond enthalpies (nearly all to H, halogens or alkyls, and none of them to Ga or In), ωB97M-V is off by a mean of 10 kJ/mol (3.1%), and passes the marks that were set beforehand. Its changes between like molecules are 18% off, and 40 of the 40 clear ones have the right sign. The other methods' mean errors are PBE0-D3(BJ) 4.7% on 39, r²SCAN-D4 5.4% on 39, ωB97M(2) 3.3%, CCSD(T) 3.3% on 38. Cases that the two ωB97M functionals were probably fitted to don't count for those.", "check_of_the_search": "Of 139 random reactions that were searched again, with 2.5 times the effort and other random starts, 0 of 263 species and 2 of 32 saddles came out over 4 kJ/mol lower. The largest fall in a barrier was 41 kJ/mol (13%). The reaction enthalpies moved by a mean of 0.1 kJ/mol (0.04%). That leaves out 1 whose repeat hadn't ended.", "products_less_reactants": {"enthalpy_at_298_K_kJ_per_mol": {"ωB97M-V": 152.1, "PBE0-D3(BJ)": 172.3, "r²SCAN-D4": 184.5, "ωB97M(2)": 162.8, "CCSD(T)": 155.3}, "agreement": "The 5 values agree on its sign. They span 32 kJ/mol, or 21% of ωB97M-V's.", "its_parts_kJ_per_mol": {"ωB97M-V electronic energy": 166.7, "spin–orbit shift": -15.4, "PBE0-D3(BJ) zero-point energy": -1.6, "heating to 298 K": 2.5}, "PBE0-D3(BJ)_entropy_at_298_K_J_per_mol_K": 80, "ωB97M-V_Gibbs_energy_at_1_bar_kJ_per_mol": {"298 K": 128, "500 K": 112, "700 K": 95}, "D3(BJ)_dispersion's_part_of_PBE0's_value_kJ_per_mol": 3.2}, "the_broken_bond_in_PBE0-D3(BJ)": {"ligand": "Br", "distances_Å": {"Zn–Br": 2.284}, "bond_order": 0.55, "relaxed_force_constant_N_per_m": 157, "ligand's_intrinsic_charge_e": -0.72, "ligand's_Bader_charge_e": -0.52, "electronic_energy_to_part_the_unrelaxed_fragments_kJ_per_mol": 186, "their_relaxation_afterwards_kJ_per_mol": {"the rest": 0, "the ligand": 0}}, "ceilings_on_the_rate": {"method": "A rough ceiling, as no path was searched: the equilibrium constant, times the rate at which the two products would rejoin if every collision of hard spheres 5 Å across did so, and at most kT/h. A barrier to rejoining, a change of spin or the need to line up makes the real rate lower, perhaps by powers of ten. It's the forward rate alone, in the high-pressure limit, so a small molecule at a reactor's pressure can be far slower, and a surface far faster. The rates aren't checked against measurements, and an error of 10 kJ/mol changes one 8-fold at 300 °C. The methods share their entropies, whose error can be tenfold too, and isn't in the spread.", "200 °C": {"log10_of_the_rate_per_s": {"ωB97M-V": -2.8, "PBE0-D3(BJ)": -5.0, "r²SCAN-D4": -6.4, "ωB97M(2)": -4.0, "CCSD(T)": -3.1}, "spread_across_methods_in_powers_of_ten": 3.6, "in_ωB97M-V": {"set_by": "the products' parting", "ΔH_kJ_per_mol": 153, "log10_of_the_prefactor_of_exp(−ΔH/RT)_per_s": 14.1}}, "300 °C": {"log10_of_the_rate_per_s": {"ωB97M-V": 0.1, "PBE0-D3(BJ)": -1.7, "r²SCAN-D4": -2.8, "ωB97M(2)": -0.8, "CCSD(T)": -0.2}, "spread_across_methods_in_powers_of_ten": 3.0, "in_ωB97M-V": {"set_by": "the products' parting", "ΔH_kJ_per_mol": 153, "log10_of_the_prefactor_of_exp(−ΔH/RT)_per_s": 14.1}}, "400 °C": {"log10_of_the_rate_per_s": {"ωB97M-V": 2.2, "PBE0-D3(BJ)": 0.6, "r²SCAN-D4": -0.3, "ωB97M(2)": 1.3, "CCSD(T)": 1.9}, "spread_across_methods_in_powers_of_ten": 2.5, "in_ωB97M-V": {"set_by": "the products' parting", "ΔH_kJ_per_mol": 154, "log10_of_the_prefactor_of_exp(−ΔH/RT)_per_s": 14.1}}}, "species": [{"species": "ZnBr", "name": "zinc monobromide", "formula": "BrZn", "spin": "doublet", "⟨S²⟩_in_ωB97M-V": 0.754, "starts_relaxed": {"by the learned potential": 8, "by DFT, until clearly higher": 1}, "in_PBE0-D3(BJ)": {"bonds_to_the_centre": [{"ligand": "Br", "count": 1, "distances_Å": {"Zn–Br": 2.284}, "bond_order": 0.55, "relaxed_force_constant_N_per_m": 157, "ligand's_intrinsic_charge_e": -0.72}], "centre's_charge_e": {"intrinsic": 0.72, "Bader": 0.52}, "centre's_intrinsic_spin_population": 0.72, "dipole_moment_D": 2.51, "highest_filled_level_eV": -6.55, "orbital_gap_eV": 2.94, "zero_point_energy_kJ_per_mol": 1.6, "entropy_at_298_K_J_per_mol_K": 256, "strongest_harmonic_infrared_bands_[cm⁻¹,km/mol]": [[272, 23]], "atoms_Å": "Zn 0.000 0.000 0.000; Br 0.032 0.796 2.141"}}, {"species": "Zn", "name": "zinc atom", "formula": "Zn", "spin": "singlet", "spins_tried": ["singlet", "triplet"], "in_PBE0-D3(BJ)": {"dipole_moment_D": 0.0, "highest_filled_level_eV": -6.69, "orbital_gap_eV": 6.14, "zero_point_energy_kJ_per_mol": 0.0, "entropy_at_298_K_J_per_mol_K": 161, "atoms_Å": "Zn 0.000 0.000 0.000"}}, {"species": "Br", "name": "bromine atom", "formula": "Br", "smiles": "[Br]", "spin": "doublet", "⟨S²⟩_in_ωB97M-V": 0.752}], "run_times": ["search over shapes, conformers and spins, with the learned potential OrbMol-v2 (2 atoms): 7 s on 4 vCPUs (Intel Xeon).", "PBE0-D3(BJ) relaxations and vibrations, in the DFT code, 3 runs (1 to 2 atoms): 7 to 45 s each on 4 vCPUs (AMD EPYC, Intel Xeon).", "single points in four functionals, with PBE0's charges and bond orders, in the DFT code, 3 runs (1 to 2 atoms): 11 to 21 s each on 4 vCPUs (AMD EPYC, Intel Xeon).", "CCSD(T) in a triple-zeta basis, and MP2 in a quadruple-zeta one, in the DFT code, 3 runs (1 to 2 atoms): 3 to 19 s each on 4 vCPUs (AMD EPYC).", "PBE0-D3(BJ) single points of the two unrelaxed fragments, in the DFT code (1 atoms): 6 s on 4 vCPUs (AMD EPYC)."]}